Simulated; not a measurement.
{"formula": "C21H21ClO3Sn", "space_group": "R3", "property": "Bader charges", "method": {"name": "r²SCAN+rVV10, with Bader's analysis of the density", "program": "our DFT code", "known_error": "In our tests on over 100 crystals, our DFT code's and VASP's mean charges of an element differed by 0.01 e in the median, and by about 0.3 e at most, in perchlorates, where our DFT code's match a calculation with all the electrons."}, "notes": ["Sites are numbered by element in the order of the structure's list, and are given only where an element's atoms differ by 0.05 e or more.", "A Bader charge is not an oxidation state: in a salt it's usually smaller, and in an alloy it also counts how the atoms share the space.", "Our own script averages the atoms' charges, and gives any maximum of the density on a bond between two like atoms of a non-metal or metalloid to those atoms.", "The values leave out spin–orbit coupling.", "The remaining notes are on the crystal's structure and ground state.", "In a crystal of molecules, the gap in r²SCAN+rVV10 was typically 35 to 45% narrower than by G₀W₀ in our tests."], "values": {"mean_charges_e": {"Sn": 1.71, "H": 0.06, "C": 0.05, "O": -1.16, "Cl": -0.63}, "charges_of_unlike_sites_e": {"C1": -0.03, "C2": 0.45, "C3": -0.05, "C4": -0.41, "C5": -0.04, "C6": 0.5, "C7": -0.04}, "mean_basin_volumes_Å3": {"Sn": 18.0, "H": 6.5, "C": 11.2, "O": 14.2, "Cl": 35.0}}, "structure": {"cell": {"a": 15.83, "c": 6.53}, "sites": [["Sn", "3a", 0, 0, -0.0041], ["H", "9b", -0.0014, 0.636, 0.0837], ["H", "9b", 0.0098, 0.546, 0.9409], ["H", "9b", 0.0284, 0.1442, 0.3513], ["H", "9b", 0.0061, 0.7884, 0.3293], ["H", "9b", 0.0863, 0.4958, 0.5621], ["H", "9b", 0.0827, 0.3786, 0.1134], ["H", "9b", 0.178, 0.7163, 0.482], ["C", "9b", 0.0103, 0.4667, 0.522], ["C", "9b", 0.0452, 0.6045, 0.0538], ["C", "9b", 0.1271, 0.3969, 0.9759], ["C", "9b", 0.1496, 0.0596, 0.0772], ["C", "9b", 0.1723, 0.026, 0.2543], ["C", "9b", 0.1663, 0.8204, 0.6775], ["C", "9b", 0.203, 0.7598, 0.6206], ["O", "9b", 0.065, 0.5695, 0.2379], ["Cl", "3a", 0, 0, 0.6331]], "relaxed_in": "r²SCAN+rVV10", "starting_structure": "a measured one from the Crystallography Open Database"}, "ground_state": {"method": "r²SCAN+rVV10", "program": "our DFT code", "energy_above_hull_meV_per_atom": 231, "magnetic_order": "none"}, "notes_on_the_results": {"notes": ["The remaining notes are on the crystal's structure and ground state.", "Its volume ends 6% smaller than in the measured structure from which it began. The calculation leaves out thermal and zero-point expansion."]}, "run_times": {"this_property": ["Our DFT code, r²SCAN+rVV10 single point with Bader charges (47 atoms, 112 k-points): 29 s on 16 vCPUs (AMD EPYC)."]}}